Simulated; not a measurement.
{"formula": "Mg2CdZnSe4", "space_group": "I-42m", "property": "Pockels effect", "method": {"name": "r²SCAN perturbation theory for χ⁽²⁾, the Raman tensors and the Born charges, and r²SCAN+rVV10 finite displacements for the vibrations at Γ, in a clamped cell at 0 K and at low optical frequency", "program": "The DFT code, with our own scripts for combining those by Veithen, Gonze and Ghosez's formula", "known_error": "In our tests on ten bulk crystals with gaps over 1.5 eV in r²SCAN, a main entry was typically 16% from the measured one and 0.6 to 1.3 times it, but three or four times off against films of AlN and GaN, and other entries were rougher."}, "notes": ["r is in Voigt's notation, with x, y and z along a, b and c. Symmetry gives the entries that aren't listed, and all change sign in the inverted crystal.", "Each largest value is over all polarisations of the light and directions of the field. The field's sense, which isn't given, is the one that makes r positive, and its parts' signs follow that.", "A field E changes the refractive index n by −n³rE/2.", "The remaining notes are on the crystal's structure and ground state.", "The gap in r²SCAN+rVV10 is typically 20 to 30% too narrow, by our tests."], "values": {"largest_r_pm_per_V": 1.99, "largest_n3r_pm_per_V": 23.8, "largest_n3r_over_the_permittivity_along_the_field_pm_per_V": 2.98, "of_the_largest_r": {"light_polarised": "at θ = 58° from z and φ = 45° from x", "field": "at θ = 49° from z and φ = 45° from x", "electrons_part_pm_per_V": 1.81, "ions_part_pm_per_V": 0.19, "clamped_permittivity_along_the_field": 7.98, "vibrations_that_give_most": [{"frequency_cm-1": 63, "part_pm_per_V": 0.28, "kinetic_energy": "53% on Se, 31% on Cd and 14% on Mg"}, {"frequency_cm-1": 283, "part_pm_per_V": -0.1, "kinetic_energy": "76% on Mg and 24% on Se"}, {"frequency_cm-1": 63, "part_pm_per_V": 0.09, "kinetic_energy": "46% on Cd, 27% on Zn and 27% on Se"}]}, "r_pm_per_V": {"r63": 1.83, "r41": 1.67}, "electrons_parts_pm_per_V": {"r63": 1.54, "r41": 1.59}, "ions_parts_pm_per_V": {"r63": 0.29, "r41": 0.08}, "refractive_indices_for_light_polarised": {"across c": 2.295, "along c": 2.259}}, "structure": {"cell": {"a": 5.918, "c": 11.706}, "sites": [["Mg", "4d", 0, 0.5, 0.25], ["Cd", "2a", 0, 0, 0], ["Zn", "2b", 0, 0, 0.5], ["Se", "8i", 0.2359, 0.2359, 0.3755]], "relaxed_in": "r²SCAN+rVV10", "starting_structure": "a calculated one from the Alexandria database"}, "ground_state": {"method": "r²SCAN+rVV10", "program": "dft", "energy_above_hull_meV_per_atom": 20, "magnetic_order": "none"}, "notes_on_the_results": {"notes": ["The electrons' response keeps r²SCAN's own gap, which is about 2.3 eV on its k-mesh, though a mesh can miss the band edges. The cell is clamped, as above its acoustic resonances, so the part that a piezoelectric strain adds is left out.", "The product n³r is largest for about the same light and field as r.", "The ratio of n³r to the clamped permittivity along the field is largest for about the same light and field as r."]}, "run_times": {"this_property": ["r²SCAN DFPT Raman tensors and χ⁽²⁾ with their ground state (8 atoms, 4×4×4 k-mesh, 6×6×6 k-mesh for the density and further k-points of its own for the field's response): 5.1 min on 16 vCPUs (AMD EPYC).", "r²SCAN+rVV10 finite-difference Γ-point phonons with their ground state (8 atoms, 75 k-points): 42 s on 16 vCPUs (AMD EPYC).", "r²SCAN DFPT permittivity and Born charges with their ground state (8 atoms, 75 k-points, 75-point k-mesh for the density and further k-points of its own for the field's response): 45 s on 4 vCPUs (AMD EPYC).", "Together these used 96 vCPU-minutes."]}}